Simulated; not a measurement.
{"formula": "LiIO3", "space_group": "P6_3", "property": "relaxed structure and ground state", "method": {"name": "LDA", "program": "dft", "in_general": "The crystal is relaxed with density functional theory in a plane-wave PAW code, using LDA, the local density approximation, with spin. DFT starts from a learned potential's guess (PET-MAD or PET-OMat) where that lies near the starting structure, and from the starting structure too where the guess goes far. A few collinear magnetic orders are tried wherever a moment survives, and the relaxation keeps the starting symmetry unless such an order lowers it. All this is at 0 K, for perfectly ordered crystals, without zero-point energy, spin–orbit coupling, a Hubbard U or long-range dispersion forces.", "caveats": ["Its PAW files were made for PBE, and in tests two programs' LDA formation energies typically differed by 0.01 eV per atom, and by 0.02 in oxides."]}, "structure": {"cell": {"a": 5.317, "c": 4.899}, "sites": [["Li", "2a", 0, 0, 0], ["I", "2b", "1/3", "2/3", 0.06], ["O", "6c", 0.074, 0.7358, 0.2431]], "relaxed_in": "LDA", "starting_structure": "a measured one from the Crystallography Open Database", "before_relaxation": {"space_group": "P6_3", "cell": {"a": 5.478, "c": 5.17}, "sites": [["Li", "2a", 0, 0, 0], ["I", "2b", "1/3", "2/3", 0.089], ["O", "6c", 0.094, 0.7515, 0.2542]]}}, "values": {"volume_Å3_per_atom": 11.99, "density_g_per_cm3": 5.04, "formation_energy_eV_per_atom": -1.225, "band_gap_eV": 3.21, "least_direct_gap_eV": 3.45, "magnetic_order": "none"}, "measured": ["Measured at an unlisted temperature: a = 5.478 Å and c = 5.170 Å (Acta Crystallographica 21, 841, 1966; COD 2310421). The relaxed volume is 10.7% smaller. In the measured cell, the relaxed fractional coordinates put every atom within 0.10 Å of its measured place."], "notes_on_the_results": {"notes": ["Relaxed LiIO₃: space group P6_3, 10 atoms in the primitive cell, 11.99 Å³ per atom, 5.04 g/cm³", "Neighbours: Li has 6 O (3 at 2.02 and 3 at 2.07 Å) [LiO₆ octahedron]. I has 3 O at 1.83 Å [IO₃ trigonal pyramid]. O has 1 I at 1.83 Å and 2 Li at 2.02 and 2.07 Å. The shortest Li–Li distance is 2.45 Å.", "Formation energy: −1.225 eV per atom, from bcc Li (space group Im-3m), solid I₂ (space group Cmce) and O₂ molecules.", "Magnetism: no moments survive from a start with parallel spins.", "Band gap (LDA): 3.21 eV, indirect, from a point near k = (0.04, 0.08, 0) to K. The least direct gap is 3.45 eV, at a point near k = (0.33, 0.33, 0.07). Here k is in the reciprocal axes of the conventional cell."]}, "run_times": {"this_calculation": ["LDA single point, 2 runs (10 atoms): 6 s (392 k-points) and 10 s (5×5×5 k-mesh, spin-polarised) on 4 vCPUs (Intel Xeon).", "LDA relaxation (10 atoms, 5×5×5 k-mesh, 9 steps): 23 s on 4 vCPUs (Intel Xeon).", "LDA single point with band energies, 4 runs (10 atoms, 5×5×5 k-mesh): from 5 s (bands at 21 k-points) to 10 s (bands at 86 k-points) on 4 vCPUs (Intel Xeon), summing to 30 s.", "Together these used 4.6 vCPU-minutes."]}}